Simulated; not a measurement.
{"material": "amorphous Al₇₂Hf₂₈ oxide", "family": "amorphous high-κ oxides", "design": {"base": "Al", "second": "Hf", "second_percent": 28, "third": null, "third_percent": 0, "fourth": null, "fourth_percent": 0, "nitrogen": 0}, "nominal_atomic_percent": {"Al": 27.27, "Hf": 10.61, "O": 62.12}, "method": "One cell of this glass, which learned potentials quenched from the melt and DFT then relaxed. One cell's values scatter about the glass's. Springs kept the hot anions from pairing. So fast a quench leaves more disorder than a real glass has, and the composition may really crystallise or unmix. VASP then calculated the cells in r²SCAN+rVV10 at one k-point, without spin. A cell counts as relaxed if no force is over 0.15 eV/Å. A learned potential proposes how the ions follow a strain or a field, and directions in which it slides are pinned. That can leave one cell's modulus a fifth too high. The moduli are Voigt's averages, an upper bound. Neighbours are counted within 1.32 times the cation's usual distance to its three nearest anions, and their means are over the cations. The mean bond length averages each kind of bond's median. The formation energy is from the elements' crystals and molecules, whose runs had their own cutoff and k-meshes, with no correction. The electrons' responses are plain r²SCAN's. The spectrum is of independent electrons on a finer mesh, with the empty bands raised by HSE06's shift. Tauc's line is fitted where α is 30,000 to 200,000 per cm, and no gap is given where it ends well below the cells' lowest transitions. The index is at 633 nm, from ε∞ in a finite field, with that spectrum's dispersion.", "check_against_measurements": {"summary": "Against measurements on dense films and bulk glasses of oxides and oxynitrides, this method's mean error, and its root-mean-square error in a change, were: density 1% low and 5% (45 cases); Young's modulus 18% low and 21% (29 cases); index 1% high and 3% (34 cases); dielectric constant κ 3% low and 37% (76 cases); Tauc gap 13% low and 23% (31 cases, and 1 with no value). Over amorphous materials of all sorts, they were 1% high and 2% for 50 bond lengths, and 1% high and 13% for 53 coordination numbers. No formation energy or thermal conductivity was compared.", "properties": {"density": {"bar": "met", "least_change_taken_as_resolved": "12%"}, "Young's modulus": {"bar": "missed, with an error in a change of 21% (23% among films), against a bar of 11% and 64% for predicting no change", "least_change_taken_as_resolved": "26%"}, "refractive index": {"bar": "missed, with an error in a change of 4.1% among films, against a bar of 3.5% and 19% for predicting no change", "least_change_taken_as_resolved": "7%"}, "dielectric constant κ": {"bar": "missed, with an error in a change of 37% (45% among films), against a bar of 15% and 90% for predicting no change", "least_change_taken_as_resolved": "57%"}, "Tauc gap": {"bar": "missed, with an error in a change of 23%, against a bar of 9% and 39% for predicting no change", "least_change_taken_as_resolved": "26%"}, "mean bond length": {"bar": "missed, with an error in a change of 2.7% among films, against a bar of 2% and 22% for predicting no change", "least_change_taken_as_resolved": "4%"}, "mean coordination number": {"bar": "missed, with an error in a change of 13% (15% among films), against a bar of 10% and 69% for predicting no change", "least_change_taken_as_resolved": "17%"}}}, "atoms_in_the_cell": {"Al": 28, "Hf": 11, "O": 64}, "density_g_per_cm3": 5.434, "youngs_modulus_gpa": 169.552, "mean_coordination": 5.154, "mean_bond_length_angstrom": 1.917, "formation_energy_ev_per_atom": -3.37, "static_dielectric_constant": 11.281, "refractive_index": 1.823, "tauc_gap_ev": 5.872, "bulk_modulus_gpa": 138.684, "shear_modulus_gpa": 65.402, "electronic_dielectric_constant": 3.256, "hse06_gap_between_levels_at_gamma_ev": 5.404, "failures": [], "structure_from_the_learned_potential": {"cubic_cell_side_angstrom": 10.475, "positions_angstrom": {"Al": [[7.067, 6.195, 1.951], [4.248, 9.431, 5.724], [9.434, 8.712, 2.353], [2.549, 7.392, 7.764], [4.153, 5.451, 3.426], [4.882, 3.26, 5.364], [7.088, 5.585, 9.058], [5.378, 0.215, 8.661], [7.025, 2.615, 7.408], [8.259, 9.96, 8.091], [5.474, 1.153, 1.143], [6.404, 8.178, 7.247], [4.337, 4.549, 8.072], [3.711, 0.783, 3.81], [8.309, 4.869, 4.333], [10.198, 7.333, 8.909], [0.08, 2.648, 10.364], [0.582, 10.33, 8.449], [6.16, 5.705, 6.102], [0.8, 0.652, 3.526], [3.095, 1.485, 9.508], [9.485, 0.52, 0.866], [3.069, 1.717, 6.923], [9.612, 1.61, 5.839], [2.975, 8.777, 10.058], [6.767, 8.122, 4.096], [8.047, 3.084, 2.071], [2.101, 4.928, 6.853]], "Hf": [[10.044, 5.909, 1.802], [4.019, 8.69, 2.298], [2.784, 3.045, 1.598], [1.73, 7.792, 4.58], [6.739, 1.203, 4.159], [1.175, 4.0, 4.473], [9.344, 4.547, 7.539], [4.619, 6.115, 0.234], [9.493, 9.166, 5.484], [1.568, 5.155, 9.856], [6.824, 8.679, 0.378]], "O": [[4.733, 8.202, 0.309], [4.641, 0.179, 2.33], [0.002, 3.912, 9.167], [4.241, 2.226, 0.5], [10.413, 10.342, 2.211], [9.346, 2.259, 1.18], [5.314, 5.482, 2.049], [1.037, 6.255, 7.984], [9.693, 9.026, 8.781], [7.061, 8.794, 8.904], [6.093, 0.106, 10.389], [8.578, 0.666, 4.784], [5.151, 4.932, 4.761], [7.884, 8.964, 6.639], [10.193, 0.879, 9.762], [0.734, 4.219, 1.153], [5.106, 9.428, 7.334], [8.576, 7.323, 1.488], [4.378, 1.788, 8.194], [5.881, 9.84, 4.589], [0.303, 7.503, 2.852], [3.281, 9.409, 4.039], [7.876, 3.233, 3.82], [1.863, 1.138, 8.072], [6.231, 2.074, 5.85], [3.566, 0.648, 5.657], [3.583, 5.932, 7.206], [2.829, 4.223, 3.263], [8.35, 9.741, 1.138], [3.116, 4.836, 0.659], [10.031, 4.881, 3.698], [0.56, 4.04, 6.425], [7.45, 6.261, 3.685], [0.777, 9.757, 4.597], [6.702, 6.528, 0.111], [6.276, 6.486, 7.753], [8.732, 2.734, 6.778], [3.718, 10.314, 9.593], [2.901, 8.269, 6.238], [3.096, 3.277, 5.997], [3.028, 6.92, 9.537], [0.103, 7.602, 5.795], [1.785, 2.163, 0.087], [7.645, 3.935, 8.589], [5.948, 7.46, 5.547], [7.09, 0.911, 8.132], [8.209, 4.773, 1.565], [2.423, 8.883, 1.221], [8.816, 6.233, 8.629], [6.126, 8.051, 2.399], [1.707, 8.829, 8.688], [1.92, 5.743, 5.194], [8.436, 8.73, 3.834], [5.335, 4.8, 9.464], [3.36, 6.999, 3.278], [4.776, 2.233, 3.865], [2.66, 4.045, 8.468], [9.91, 0.239, 7.008], [6.838, 1.788, 2.041], [2.264, 1.48, 2.956], [0.315, 6.65, 0.01], [5.589, 4.026, 6.962], [7.96, 5.192, 6.018], [0.365, 2.043, 4.62]]}}, "structure_relaxed_by_dft": {"cubic_cell_side_angstrom": 10.458, "positions_angstrom": {"Al": [[7.046, 6.183, 1.943], [4.245, 9.418, 5.71], [9.42, 8.698, 2.35], [2.546, 7.383, 7.742], [4.148, 5.449, 3.423], [4.874, 3.249, 5.346], [7.073, 5.568, 9.05], [5.365, 0.213, 8.648], [6.999, 2.61, 7.401], [8.241, 9.945, 8.078], [5.476, 1.149, 1.132], [6.387, 8.16, 7.236], [4.328, 4.538, 8.051], [3.71, 0.782, 3.8], [8.301, 4.867, 4.325], [10.177, 7.317, 8.895], [0.088, 2.648, 10.366], [0.578, 10.318, 8.443], [6.145, 5.693, 6.093], [0.802, 0.652, 3.536], [3.094, 1.496, 9.49], [9.48, 0.518, 0.877], [3.052, 1.72, 6.906], [9.585, 1.606, 5.835], [2.976, 8.766, 10.034], [6.76, 8.1, 4.09], [8.04, 3.076, 2.073], [2.084, 4.922, 6.839]], "Hf": [[10.022, 5.894, 1.799], [4.023, 8.677, 2.292], [2.807, 3.037, 1.601], [1.725, 7.78, 4.566], [6.731, 1.199, 4.145], [1.187, 3.981, 4.464], [9.329, 4.531, 7.531], [4.604, 6.106, 0.227], [9.48, 9.144, 5.487], [1.564, 5.139, 9.838], [6.824, 8.658, 0.376]], "O": [[4.729, 8.199, 0.301], [4.632, 0.185, 2.316], [10.453, 3.898, 9.157], [4.252, 2.228, 0.485], [10.404, 10.32, 2.223], [9.346, 2.254, 1.202], [5.304, 5.48, 2.049], [1.035, 6.239, 7.975], [9.674, 9.009, 8.772], [7.05, 8.768, 8.883], [6.094, 0.102, 10.367], [8.56, 0.662, 4.772], [5.148, 4.922, 4.75], [7.857, 8.955, 6.622], [10.194, 0.881, 9.763], [0.737, 4.202, 1.156], [5.09, 9.41, 7.327], [8.559, 7.312, 1.478], [4.372, 1.79, 8.172], [5.852, 9.818, 4.572], [0.299, 7.486, 2.855], [3.26, 9.407, 4.023], [7.859, 3.23, 3.819], [1.858, 1.136, 8.06], [6.215, 2.063, 5.832], [3.572, 0.658, 5.643], [3.571, 5.918, 7.19], [2.828, 4.237, 3.249], [8.34, 9.729, 1.147], [3.112, 4.831, 0.656], [10.017, 4.865, 3.691], [0.549, 4.034, 6.411], [7.442, 6.257, 3.675], [0.778, 9.742, 4.606], [6.688, 6.513, 0.11], [6.261, 6.469, 7.744], [8.702, 2.733, 6.759], [3.713, 10.309, 9.585], [2.901, 8.257, 6.221], [3.08, 3.276, 5.97], [3.033, 6.915, 9.51], [0.105, 7.577, 5.804], [1.799, 2.176, 0.087], [7.625, 3.919, 8.583], [5.935, 7.447, 5.538], [7.073, 0.906, 8.116], [8.192, 4.763, 1.563], [2.42, 8.856, 1.216], [8.796, 6.214, 8.623], [6.118, 8.037, 2.389], [1.706, 8.82, 8.668], [1.909, 5.733, 5.181], [8.425, 8.713, 3.833], [5.321, 4.788, 9.445], [3.355, 6.996, 3.286], [4.764, 2.243, 3.836], [2.654, 4.03, 8.446], [9.88, 0.241, 7.007], [6.833, 1.785, 2.035], [2.255, 1.495, 2.963], [0.315, 6.636, 0.007], [5.581, 4.015, 6.943], [7.947, 5.194, 6.009], [0.36, 2.034, 4.629]]}}, "run_times": ["melt and quench on the learned potential PET-MAD-S 1.6 (with VASP's single points, to correct its pressure), 6 runs (100 to 103 atoms): 3,039 to 7,478 s each on 4 vCPUs (AMD EPYC, Intel Xeon).", "r²SCAN+rVV10 relaxation in VASP, 6 runs (100 to 103 atoms): 182 to 415 s each on 16 vCPUs (AMD EPYC, Intel Xeon).", "r²SCAN response to a field in VASP, 4 runs (103 atoms): 553 to 1,153 s each on 16 vCPUs (AMD EPYC, Intel Xeon).", "r²SCAN+rVV10 force constants in VASP, 4 runs (103 atoms): 524 to 856 s each on 16 vCPUs (AMD EPYC, Intel Xeon).", "r²SCAN+rVV10 elastic constants in VASP, 6 runs (100 to 103 atoms): 425 to 1,101 s each on 16 vCPUs (AMD EPYC, Intel Xeon).", "HSE06 levels in VASP, 4 runs (103 atoms): 104 to 202 s each on 16 vCPUs (AMD EPYC, Intel Xeon).", "r²SCAN optical spectrum in VASP, 4 runs (103 atoms): 601 to 761 s each on 16 vCPUs (AMD EPYC)."]}